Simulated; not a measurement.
{"formula": "NaCrSe2", "space_group": "R-3m", "property": "band gap and magnetic moments under pressure", "method": {"name": "r²SCAN, from cells of slightly less and more volume with the shape and atoms relaxed, at 0 K", "program": "dft", "known_error": "In our tests of r²SCAN on nine mostly stiff crystals without moments, the gap's dE/d ln V was on average 1.0 eV from the measured one and its dE/dP 7 meV per GPa, though a soft crystal's error per GPa can be many times that, and those tests say nothing of a magnet's slopes."}, "notes": ["The remaining notes are on the crystal's structure and ground state.", "r²SCAN can choose the wrong magnetic order, or give one to a crystal that really has none."], "caution": "The crystal's structure or ground state is in some doubt; see the notes after the results.", "structure": {"cell": {"a": 3.762, "c": 20.287}, "sites": [["Na", "3a", 0, 0, 0], ["Cr", "3b", 0, 0, 0.5], ["Se", "6c", 0, 0, 0.2342]], "relaxed_in": "r²SCAN", "starting_structure": "a measured one from the Crystallography Open Database"}, "values": {"gap_slope_with_pressure_meV_per_GPa": 23.8, "gap_slope_with_log_volume_eV": -1.24, "least_direct_gap_slope_with_log_volume_eV": -1.09, "log_moment_slope_with_log_volume": 0.37, "hydrostatic_bulk_modulus_GPa": 52.2}, "ground_state": {"method": "r²SCAN", "program": "dft", "energy_above_hull_meV_per_atom": 0, "band_gap_eV": 1.08, "magnetic_order": "ferromagnetic", "kind_of_order_is_decided_in_this_method": false}, "notes_on_the_results": {"notes": ["With 2% less and more volume (steps of 0.02 in ln V), and the shape and atoms relaxed, in the same magnetic order, the pressure changes by +1.09 and −1.00 GPa, which is a bulk modulus of 52.2 GPa. Each 1% of volume changes a by 0.27% and c by 0.46%.", "The r²SCAN gap changes by +25 meV when squeezed and by −25 meV when stretched, so dE/d ln V is −1.24 eV and dE/dP is 23.8 meV per GPa.", "The least direct gap changes by +22 meV when squeezed and by −22 meV when stretched, so its dE/d ln V is −1.09 eV and its dE/dP is 20.9 meV per GPa.", "The integral of the spin density's size, which is 0.90 μB per atom, changes by −0.73% when squeezed and by +0.75% when stretched, so d ln m/d ln V is 0.37. The net moment doesn't change.", "The remaining notes are on the crystal's structure and ground state.", "The magnetic order is undecided, since the lowest states are too close to rank with confidence.", "The gap depends on the order: in r²SCAN and on the same k-points, another state, with opposed spins and no net moment, has a gap that is 0.25 eV wider.", "Without a U, the gap in r²SCAN of a compound with moments on an open d shell can be several times too narrow."]}, "run_times": {"this_property": ["r²SCAN relaxation in a fixed cell, 5 runs (4 atoms, 500 k-points, spin-polarised): from 13 s (1 step) to 20 s (3 steps) on 4 vCPUs (AMD EPYC), summing to 80 s.", "r²SCAN single point with band energies, 3 runs (4 atoms, 500 k-points, bands at 37 k-points, spin-polarised): 12 to 14 s each on 4 vCPUs (AMD EPYC), summing to 39 s.", "Together these used 7.9 vCPU-minutes."]}}